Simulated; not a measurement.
{"formula": "BaSnS3", "space_group": "Pnma", "property": "doping limits", "method": {"name": "r²SCAN+rVV10 supercells of the charged native defects, at one k-point, corrected for their size, and set against HSE06's band edges", "program": "VASP 6.6.1, with our DFT code for the band edges and the permittivity, and pydefect 0.10.1 for the correction", "known_error": "Where two crystals' limits differed by 0.75 eV or more, the one with the lower value had reached the higher measured carrier density in 26 of 26 p-type pairs, mostly against three oxides, and 36 of 47 n-type ones, and in wide gaps the limits can be too hopeful by 0.7 eV or more."}, "notes": ["The limits are from vacancies of Ba, Sn and S; interstitial Ba, Sn and S; the antisites S on Ba, S on Sn, Ba on S, Sn on Ba, Ba on Sn and Sn on S. Net charges are in brackets, with any spin. With its electrons paired, each is taken at its usual charges, or, if it has none, at growing charges of both signs, up to one that is too great for it, and beyond 4 only as far as its ions' full charges lead. Unpaired electrons are tried where one of those states has a level for them. A listed state needn't be the defect's stable one anywhere in the gap, and at a high charge may include carriers that the host traps beside it. The supercell has 80 atoms, and its images lie 11.6 Å apart. There, at one mean-value k-point, away from Γ, VASP relaxed 78 defect structures with PBEsol, and then, with r²SCAN+rVV10, each defect's best at each charge that it held. A relaxation stops, often at its first step in the second functional, once it is predicted to gain under 4 meV more in the first or 8 meV in the second, and that gain is counted. One that runs out of steps may have up to 50 meV left. The size correction (after Kumagai and Oba) uses a static permittivity of 12 to 20 by axis.", "A limit is the Fermi level at which the first of these native defects costs nothing, and says nothing of whether a dopant dissolves or is shallow.", "The remaining notes are on the crystal's structure and ground state.", "The gap in r²SCAN+rVV10 is typically 20 to 30% too narrow, by our tests."], "values": {"host_band_gap_eV": 1.69, "p_type_limit_above_valence_band_eV": 0.18, "n_type_limit_below_conduction_band_eV": -0.48, "growth_for_these_limits": "the best for each doping"}, "structure": {"cell": {"a": 8.533, "b": 3.933, "c": 14.56}, "sites": [["Ba", "4c", 0.0775, 0.25, 0.174], ["Sn", "4c", 0.3322, 0.25, 0.9427], ["S", "4c", 0.21, 0.25, 0.7903], ["S", "4c", 0.3387, 0.25, 0.5025], ["S", "4c", 0.4719, 0.25, 0.1011]], "relaxed_in": "r²SCAN+rVV10", "starting_structure": "a calculated one from the Materials Project"}, "ground_state": {"method": "r²SCAN+rVV10", "program": "our DFT code", "energy_above_hull_meV_per_atom": 0, "magnetic_order": "none"}, "notes_on_the_results": {"notes": ["Aligned by the mean electrostatic potential, HSE06's valence-band top lies 0.37 eV below r²SCAN+rVV10's, and its conduction-band bottom 0.16 eV above r²SCAN+rVV10's, whose gap is 1.16 eV with the supercell's settings. These values leave out spin–orbit coupling, which hardly changes the ground state's gap. The chemical potentials are bounded by the crystal's competing phases, calculated in our DFT code with r²SCAN+rVV10 at 0 K. Any lower form of its own formula is ignored.", "p-type limit: 0.18 eV, counted from the valence-band top into the gap. With the Fermi level there, the S vacancy (2+) costs nothing. By HSE06's edges that is too near the edge to tell whether p-type doping is hindered. This is in the growth that favours p-type doping most, with chemical potentials, counted from the elements at 0 K, of −5.28 eV for Ba, −1.58 eV for Sn and 0.00 eV for S, in equilibrium with elemental S and solid BaS₃ from the Materials Project.", "In that growth, with the Fermi level at the valence-band top, the formation energies, in the order in which the donors would pin it, are −0.36 eV for the S vacancy (2+), 0.38 eV for interstitial Sn (4+), 0.68 eV for S on Ba (3+, spin 1/2), 0.98 eV for S on Ba (4+), 0.83 eV for interstitial Sn (3+, spin 1/2), 1.45 eV for Ba on S (4+), 0.77 eV for S on Ba (2+), 1.20 eV for interstitial Sn (2+), 2.19 eV for Ba on S (3+, spin 1/2), 1.00 eV for the S vacancy (+, spin 1/2), 1.19 eV for S on Ba (+, spin 1/2), 3.02 eV for Ba on S (2+), 3.50 eV for interstitial Ba (2+), 2.44 eV for interstitial Sn (+, spin 1/2) and 4.27 eV for Ba on S (+, spin 1/2). Where a defect costs more at a greater charge, by these energies it never takes that charge with the Fermi level in the gap. Around the S vacancy (2+), its 2 nearest Sn (at first 2.60 Å away) move about 0.4 Å outwards.", "n-type limit: −0.48 eV, counted from the conduction-band bottom into the gap, and so inside the band. Only with the Fermi level there would the Ba vacancy (2−) cost nothing. This is in the growth that favours n-type doping most, with chemical potentials, counted from the elements at 0 K, of −4.37 eV for Ba, −0.36 eV for Sn and −0.71 eV for S, in equilibrium with solid Ba₂SnS₄ from the Materials Project and solid BaSn₂S₃ from the Materials Project.", "In that growth, with the Fermi level at the conduction-band bottom, the formation energies, in the order in which the acceptors would pin it, are 0.96 eV for the Ba vacancy (2−), 1.46 eV for the S vacancy (2−), 3.11 eV for the Sn vacancy (4−), 2.03 eV for Ba on Sn (2−), 2.06 eV for Sn on S (2−), 3.19 eV for the Sn vacancy (3−, spin 1/2), 2.48 eV for S on Ba (2−), 2.82 eV for interstitial S (2−), 1.51 eV for the S vacancy (−, spin 1/2), 2.16 eV for Sn on S (−, spin 1/2), 4.38 eV for Ba on S (2−), 2.36 eV for the Ba vacancy (−, spin 1/2), 2.38 eV for interstitial S (−, spin 1/2), 2.70 eV for S on Ba (−, spin 1/2) and 3.17 eV for Ba on Sn (−, spin 1/2). Where a defect costs more at a greater charge, by these energies it never takes that charge with the Fermi level in the gap. Around the Ba vacancy (2−), its 9 nearest S (at first 3.17 to 3.53 Å away) move about 0.05 Å outwards.", "S on Sn (2+), S on Sn (+), Sn on Ba (2+) and Sn on Ba (+) are left out, since each doesn't hold that charge here, and takes electrons from the valence band or from distant atoms. S on Ba (4−), S on Ba (3−), Ba on S (4−), Ba on S (−) and Ba on S (3−) are left out, since each doesn't hold that charge here, and gives electrons to the conduction band or to distant atoms. Whether a defect holds a charge was tested only in PBEsol or r²SCAN, so a state that is left out might be held with the Fermi level between r²SCAN's band edge and HSE06's. Both limits lie beyond r²SCAN's own band edges, so such a state could pin the Fermi level sooner. A hole or an electron in a wide orbital that is made of a band's own states is taken to move with that band's edge from r²SCAN to HSE06. The formation energies above include that change, which is 0.74 eV for S on Ba (4+), 0.37 eV for S on Ba (+, spin 1/2), 0.37 eV for S on Ba (3+, spin 1/2), 0.37 eV for the Ba vacancy (−, spin 1/2), 0.31 eV for interstitial S (2−), 0.16 eV for interstitial S (−, spin 1/2) and 0.37 eV for Ba on Sn (−, spin 1/2)."]}, "run_times": {"this_property": ["Our DFT code, r²SCAN single point, 2 runs (20 atoms): 16 s (20 k-points) and 21 s (84 k-points) on 4 vCPUs (AMD EPYC).", "Our DFT code, r²SCAN single point with band energies, 2 runs (20 atoms, 20 k-points): 7 s (bands at 25 k-points) and 12 s (bands at 46 k-points) on 16 vCPUs (AMD EPYC).", "Our DFT code, r²SCAN single point with band energies (20 atoms, 20 k-points, bands at 7 k-points): 9 s on 4 vCPUs (AMD EPYC).", "Our DFT code, HSE06 single point with band energies (20 atoms, 32 k-points, bands at 4 k-points): 2.7 min on 32 vCPUs (AMD EPYC).", "Our DFT code, r²SCAN single point with band energies (20 atoms, 42 k-points, bands at 4 k-points): 19 s on 4 vCPUs (AMD EPYC).", "Our DFT code, r²SCAN DFPT Γ-point phonons, permittivity and Born charges with their ground state (20 atoms, 48 k-points, further k-points of its own for the field's response): 87 s on 16 vCPUs (AMD EPYC).", "pydefect, finite-size charge corrections, 109 runs: 2 to 3 s each on 4 vCPUs, summing to 4.1 min.", "Its runs, timed or not, include those on the perfect crystal, and any on an element, but not those behind its hull of competing phases."]}}